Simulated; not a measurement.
{"formula": "CdS", "space_group": "F-43m", "property": "Seebeck coefficient against doping and temperature", "of": {"carriers": "electrons"}, "method": {"name": "Boltzmann equation at a constant relaxation time, on r²SCAN's bands with spin–orbit coupling", "program": "The DFT code and BoltzTraP2 26.3.1", "known_error": "In our only tests with gaps over 1 eV in r²SCAN, on three oxides and TiCoSb, whose gaps reach 2.2 eV, it fell short of all 14 measured coefficients, typically by a third."}, "notes": ["BoltzTraP2 interpolated the bands from 106 k-points that symmetry leaves distinct, and misses further points near the edges by about 1 meV.", "Each mass is that of one parabolic band with as many electrons and the same conductivity or Seebeck coefficient.", "While one sign of carrier conducts, the coefficient depends on how the relaxation time changes with energy, and not on its length. The second set of values has scattering in proportion to the density of states, which in doped crystals missed measurements by more, nearly always falling short, and sometimes had the wrong sign.", "The highest power factor is sought among the dopings of 10¹⁷ to 10²¹ per cm³ that give the coefficient the carriers' own sign, and leave the Fermi level within 0.5 eV of the gap.", "Doping only moves the Fermi level in the static crystal's bands, which is crude at 10²¹ per cm³. Phonon drag and polarons are left out, and whether the crystal can be so doped or so heated isn't calculated.", "The remaining notes are on the crystal's structure and ground state.", "The gap in r²SCAN is typically 20 to 30% too narrow, by our tests."], "caution": "Some of these results are doubtful; see the notes after them.", "values": {"net_doping_per_cm3": [1e+18, 1e+19, 1e+20, 1e+21], "seebeck_coefficient_microvolt_per_K": {"300 K": [-259, -98, -27, null], "600 K": [-350, -168, -53, null], "900 K": [-407, -218, -79, null]}, "seebeck_coefficient_with_scattering_by_density_of_states_microvolt_per_K": {"300 K": [-208, -61, -8, null], "600 K": [-294, -117, -19, null], "900 K": [-346, -160, -32, null]}, "conductivity_over_relaxation_time_1e18_per_ohm_m_s": {"300 K": [0.17, 1.6, 12, null], "600 K": [0.16, 1.5, 11, null], "900 K": [0.15, 1.4, 11, null]}, "undoped_seebeck_coefficient_microvolt_per_K": {"900 K": -544}, "undoped_seebeck_coefficient_with_scattering_by_density_of_states_microvolt_per_K": {"900 K": -829}, "undoped_conductivity_over_relaxation_time_1e18_per_ohm_m_s": {"900 K": 0.00057}, "undoped_carriers_of_each_sign_per_cm3": {"900 K": 3300000000000000.0}, "fermi_level_above_the_conduction_band_bottom_eV": {"300 K": [-0.01, 0.1, 0.4, null], "600 K": [-0.08, 0.07, 0.39, null], "900 K": [-0.17, 0.03, 0.38, null]}, "conductivity_mass_in_electron_masses": {"300 K": [0.17, 0.18, 0.24, null], "600 K": [0.18, 0.19, 0.25, null], "900 K": [0.19, 0.2, 0.25, null]}, "seebeck_mass_in_electron_masses": {"300 K": [0.16, 0.16, 0.19, null], "600 K": [0.16, 0.17, 0.19, null], "900 K": [0.17, 0.17, 0.2, null]}, "highest_power_factor_over_relaxation_time_1e10_W_per_m_K2_s": {"300 K": 1.6, "600 K": 4.3, "900 K": 7.8}, "doping_at_that_power_factor_per_cm3": {"300 K": 5e+18, "600 K": 2e+19, "900 K": 3e+19}, "seebeck_coefficient_at_that_power_factor_microvolt_per_K": {"300 K": -136, "600 K": -134, "900 K": -135}, "gap_of_these_bands_eV": 1.53}, "structure": {"cell": {"a": 5.878}, "sites": [["Cd", "4a", 0, 0, 0], ["S", "4c", 0.25, 0.25, 0.25]], "relaxed_in": "r²SCAN", "starting_structure": "a measured one from the Crystallography Open Database"}, "ground_state": {"method": "r²SCAN", "program": "dft", "energy_above_hull_meV_per_atom": 0, "magnetic_order": "none"}, "notes_on_the_results": {"notes": ["The bands have a gap of 1.53 eV, against a gap of 1.54 eV without spin–orbit coupling.", "Within 0.3 eV of their bottom, the conduction bands have minima at Γ (one valley).", "The undoped values hang on the gap, and the coefficient above all on the assumption that electrons and holes have the same relaxation time. At 900 K they hold only for a perfect crystal, since a real one's defects can outnumber so few carriers. At 900 K the coefficient can be tens of μV/K off, since the sums count no state over 18 kT from the Fermi level. At 300 and 600 K the gap is too wide for the sums to give them.", "A null Seebeck coefficient at one doping is where the Fermi level would lie over 0.5 eV beyond the gap, which wasn't calculated."]}, "run_times": {"this_property": ["r²SCAN+SOC single point with band energies, 4 runs (2 atoms, 6×6×6 k-mesh): from 4 s (bands at 35 k-points) to 5 s (bands at 6 k-points) on 4 vCPUs (AMD EPYC), summing to 19 s.", "BoltzTraP2, band interpolation and Boltzmann transport (2 atoms, 8 bands, 106 irreducible k-points): 18 s on 4 vCPUs (AMD EPYC).", "BoltzTraP2, band interpolation and search for valleys (2 atoms, 8 bands, 106 irreducible k-points): 26 s on 4 vCPUs (AMD EPYC).", "Together these used 4.2 vCPU-minutes."]}}